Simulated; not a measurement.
{"formula": "BaSr3O4", "space_group": "Pm-3m", "property": "spin–orbit splittings at the band edges", "method": {"name": "r²SCAN with spin–orbit coupling", "program": "dft", "known_error": "In our tests on 11 semiconductors with no atom heavier than tellurium, r²SCAN's split-off energies were typically 5% under the measured ones (in Carrier and Wei, arXiv:cond-mat/0403409), while its gaps are usually too narrow, and its spin splittings have had only one test against measurement (Sakano et al., arXiv:1205.3005)."}, "notes": ["The bands, and so the gap, were made self-consistent with spin–orbit coupling, with no atom moved.", "The crystal has an inversion, which with time reversal keeps every level twofold, so no band's spins are split.", "The remaining notes are on the crystal's structure and ground state.", "The gap in r²SCAN is typically 20 to 30% too narrow, by our tests."], "caution": "The crystal's structure or ground state is in some doubt; see the notes after the results.", "structure": {"cell": {"a": 5.272}, "sites": [["Ba", "1a", 0, 0, 0], ["Sr", "3c", 0, 0.5, 0.5], ["O", "1b", 0.5, 0.5, 0.5], ["O", "3d", 0.5, 0, 0]], "relaxed_in": "r²SCAN", "starting_structure": "a calculated one from the Materials Project"}, "values": {"r²SCAN_gap_without_the_coupling_eV": 2.93, "r²SCAN_gap_with_the_coupling_eV": 2.82, "valence_top_at": "Γ", "conduction_bottom_at": "Γ", "valence_split_off_energy_eV": 0.32, "valence_spin_splitting_meV": 0, "valence_spin_splitting_coefficient_α_eV_Å": 0, "conduction_split_off_energy_eV": 0.013, "conduction_spin_splitting_meV": 0, "conduction_spin_splitting_coefficient_α_eV_Å": 0}, "ground_state": {"method": "r²SCAN", "program": "dft", "energy_above_hull_meV_per_atom": 43, "magnetic_order": "none"}, "notes_on_the_results": {"notes": ["Without the coupling, the valence edge at Γ is a threefold level. With it, the edge there is fourfold, counting spins, and a twofold level lies 316 meV lower, which is the split-off energy.", "Without the coupling, the conduction edge at Γ is a threefold level. With it, the edge there is fourfold, counting spins, and a twofold level lies 13 meV higher, which is the split-off energy.", "The remaining notes are on the crystal's structure and ground state.", "Another structure of this formula, one from Alexandria in space group Cmmm, lies 17 meV per atom below the crystal."]}, "run_times": {"this_property": ["r²SCAN+SOC single point with band energies (8 atoms, 54 k-points, with a search for the band edges over many further k-points): 5 s on 16 vCPUs (AMD EPYC)."]}}